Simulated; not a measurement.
{"material": "amorphous Nb₀.₇Ta₀.₃O₂.₁₄N₀.₂₄ on 4H-SiC", "family": "amorphous insulators on GaN and silicon carbide", "design": {"channel": "4H-SiC", "host": "Nb", "guest": "Ta", "share": 0.3, "nitrogen": 0.1}, "what": "one cell of amorphous Nb₀.₇Ta₀.₃O₂.₁₄N₀.₂₄", "formula": "Nb21Ta9N8O63", "method": "Quenched from the melt with the learned potential PET-MAD, which also gave the vibrations, and relaxed with its cell in r²SCAN (our DFT code). The gap with vibrations is from one snapshot, so its difference from the gap at rest is noisy. A gap is at Γ. It passes over one filled level for every 20 anions, and up to as many empty ones that are spread over fewer than ten atoms. The optical permittivity is from r²SCAN in VASP.", "check_against_measurements": {"summary": "Barriers for holes were compared with 18 photoemission values from three groups, mostly of simple oxides on GaN. A change of insulator within one group's values was 0.63 eV off, against 1.03 eV for predicting no change, but among the metal oxides alone it was hardly better than predicting no change. Barriers for electrons failed the same check (1.6 eV off, no better than no change), and oxynitrides, the interface's own dipole and the other properties are unchecked.", "properties": {"barrier for holes": {"bar": "missed, with an error in a change of 0.63 eV, where 0.5 was allowed and predicting no change gives 1.03", "least_change_taken_as_resolved": "0.65 eV"}}, "failed": {"barrier for electrons": "an error in a change of 1.63 eV, against a bar of 0.50 and 1.60 for predicting no change"}}, "known_limit": "Against 12 measured cases on GaN and SiC, ten of this method's conduction edges were within about 0.8 eV, as often high as low. MgO's was about 3 eV too low, and that of an oxide of Al and Ti 1.5 eV too high. So a change in the barrier for electrons between insulators was no better than predicting none.", "caveats": ["By our own rule, a cell is partly crystallised if its cations' strongest Bragg peak is over half a perfect crystal's. Glassy ones have 0.15 to 0.4 of it, and some lie between.", "The hybrid's gaps of these glasses can miss those of real films by about 2 eV either way. Silica's is 9.9 eV against a measured 8.9 (Afanas'ev and Stesmans, 2000), and MgO's barriers on GaN are 2.3 eV for holes and 0.1 for electrons, against a measured 1.2 and 2.8 (Supardan and colleagues, 2019)."], "quench_ps": 13.8, "partly_crystallised": false, "gap_ev": {"r2scan": 2.884, "hse06": 3.93, "dielectric_dependent_pbe0": 4.716, "dielectric_dependent_pbe0_with_vibrations": 4.612}, "cations": {"Nb": {"anions_around": 5.524, "median_bond_angstrom": 1.988}, "Ta": {"anions_around": 5.111, "median_bond_angstrom": 1.915}}, "largest_force_left_ev_angstrom": 0.057, "structure_from_learned_potential": {"lattice_angstrom": [[11.988, 0.0, 0.0], [0.0, 11.988, 0.0], [0.0, 0.0, 11.988]], "sites_fractional": [["O", 0.9169, 0.005, 0.916], ["Nb", 0.101, 0.0088, 0.3669], ["Nb", 0.472, 0.1689, 0.3027], ["O", 0.1273, 0.2839, 0.1878], ["Nb", 0.1631, 0.8288, 0.1396], ["O", 0.3401, 0.577, 0.0048], ["O", 0.5579, 0.287, 0.361], ["Nb", 0.3043, 0.5201, 0.4279], ["O", 0.3645, 0.2493, 0.2148], ["O", 0.3258, 0.8294, 0.1005], ["Nb", 0.265, 0.2664, 0.5714], ["O", 0.1411, 0.8746, 0.2877], ["O", 0.5252, 0.1183, 0.7241], ["O", 0.8214, 0.6003, 0.4753], ["O", 0.9594, 0.389, 0.9928], ["Nb", 0.5864, 0.2603, 0.7989], ["O", 0.7655, 0.912, 0.3715], ["O", 0.9528, 0.741, 0.826], ["Nb", 0.0945, 0.7182, 0.8636], ["O", 0.6408, 0.7254, 0.3938], ["N", 0.7382, 0.7658, 0.8132], ["Nb", 0.8472, 0.8413, 0.725], ["N", 0.144, 0.8847, 0.9144], ["O", 0.8942, 0.7627, 0.3048], ["N", 0.5627, 0.5362, 0.4999], ["O", 0.1979, 0.3391, 0.93], ["O", 0.1408, 0.5616, 0.8435], ["O", 0.6999, 0.4784, 0.2972], ["O", 0.5252, 0.9553, 0.0429], ["O", 0.0416, 0.9956, 0.5114], ["Ta", 0.0884, 0.3138, 0.0376], ["O", 0.7639, 0.9661, 0.1305], ["Ta", 0.4789, 0.5095, 0.6412], ["O", 0.3994, 0.6341, 0.3465], ["O", 0.9809, 0.5705, 0.6303], ["O", 0.3655, 0.4194, 0.5445], ["O", 0.379, 0.9478, 0.6963], ["Ta", 0.8353, 0.3904, 0.888], ["O", 0.1248, 0.4681, 0.1022], ["Nb", 0.361, 0.9768, 0.0739], ["O", 0.0061, 0.896, 0.1071], ["O", 0.5638, 0.614, 0.9434], ["O", 0.466, 0.8351, 0.5076], ["O", 0.3551, 0.1281, 0.6007], ["Ta", 0.4255, 0.6274, 0.8791], ["Nb", 0.2264, 0.432, 0.7993], ["N", 0.3655, 0.5055, 0.7808], ["O", 0.5387, 0.3688, 0.6943], ["Ta", 0.2383, 0.2897, 0.3023], ["Nb", 0.6417, 0.4174, 0.4124], ["O", 0.168, 0.5822, 0.459], ["Ta", 0.7936, 0.7453, 0.428], ["O", 0.3753, 0.7772, 0.8696], ["O", 0.7229, 0.2016, 0.7318], ["Nb", 0.822, 0.117, 0.8161], ["O", 0.5269, 0.6324, 0.7369], ["O", 0.3469, 0.0202, 0.9082], ["Ta", 0.6444, 0.0473, 0.0713], ["O", 0.2102, 0.6867, 0.2172], ["O", 0.6778, 0.1062, 0.9331], ["N", 0.1637, 0.3984, 0.66], ["O", 0.4556, 0.2252, 0.8812], ["O", 0.195, 0.0365, 0.7476], ["Ta", 0.0635, 0.0503, 0.6596], ["Nb", 0.3936, 0.9791, 0.5258], ["O", 0.9605, 0.3952, 0.5034], ["O", 0.3968, 0.0397, 0.2059], ["Nb", 0.3802, 0.1225, 0.7721], ["O", 0.1677, 0.1432, 0.3368], ["Nb", 0.8612, 0.9166, 0.254], ["Nb", 0.4959, 0.6873, 0.4529], ["O", 0.1981, 0.9951, 0.0992], ["Nb", 0.2097, 0.5912, 0.096], ["Nb", 0.8338, 0.4878, 0.6028], ["Nb", 0.0488, 0.9967, 0.9915], ["O", 0.3435, 0.2315, 0.4192], ["O", 0.7457, 0.3781, 0.5224], ["N", 0.9617, 0.0249, 0.2956], ["O", 0.1937, 0.7686, 0.74], ["Nb", 0.2726, 0.8866, 0.8048], ["O", 0.1873, 0.3666, 0.4445], ["N", 0.116, 0.7012, 0.0286], ["Ta", 0.0757, 0.4776, 0.5501], ["O", 0.7961, 0.5427, 0.9167], ["N", 0.7238, 0.5503, 0.6888], ["O", 0.139, 0.1818, 0.5793], ["O", 0.2627, 0.9601, 0.4632], ["Nb", 0.6887, 0.6236, 0.8267], ["O", 0.8533, 0.2295, 0.9176], ["O", 0.9963, 0.9181, 0.7093], ["O", 0.8833, 0.3974, 0.7441], ["O", 0.0685, 0.1578, 0.0033], ["O", 0.9531, 0.1398, 0.7245], ["O", 0.8242, 0.8037, 0.5729], ["O", 0.5905, 0.1407, 0.1852], ["O", 0.3814, 0.6251, 0.5592], ["O", 0.7775, 0.9766, 0.7395], ["O", 0.4819, 0.0572, 0.4165], ["O", 0.3059, 0.2667, 0.7358], ["O", 0.6749, 0.3548, 0.8903], ["O", 0.2936, 0.4499, 0.2865]]}, "structure_after_r2scan": {"lattice_angstrom": [[12.335, 0.18, 0.192], [0.18, 11.815, 0.098], [0.192, 0.098, 11.544]], "sites_fractional": [["O", 0.922, 0.0088, 0.9222], ["Nb", 0.0908, 0.019, 0.3458], ["Nb", 0.4646, 0.1778, 0.3013], ["O", 0.1104, 0.2966, 0.2008], ["Nb", 0.1668, 0.8187, 0.1486], ["O", 0.3412, 0.5621, 0.0145], ["O", 0.5529, 0.2889, 0.3601], ["Nb", 0.3045, 0.5279, 0.4252], ["O", 0.3596, 0.265, 0.2039], ["O", 0.3261, 0.8271, 0.1152], ["Nb", 0.2652, 0.2673, 0.5747], ["O", 0.1265, 0.8695, 0.3019], ["O", 0.534, 0.1147, 0.722], ["O", 0.8265, 0.6003, 0.4661], ["O", 0.9522, 0.3894, 0.994], ["Nb", 0.5935, 0.2543, 0.8055], ["O", 0.7757, 0.9219, 0.3718], ["O", 0.957, 0.7426, 0.8444], ["Nb", 0.0982, 0.7163, 0.8763], ["O", 0.6473, 0.7298, 0.3887], ["N", 0.7376, 0.7636, 0.8172], ["Nb", 0.8537, 0.8314, 0.7328], ["N", 0.1458, 0.8867, 0.9202], ["O", 0.8914, 0.7661, 0.2928], ["N", 0.5676, 0.5347, 0.4977], ["O", 0.1956, 0.3318, 0.9378], ["O", 0.1394, 0.5578, 0.8478], ["O", 0.6976, 0.4732, 0.286], ["O", 0.5168, 0.9571, 0.043], ["O", 0.0299, 0.0125, 0.4955], ["Ta", 0.079, 0.3168, 0.0435], ["O", 0.7569, 0.9662, 0.1241], ["Ta", 0.4745, 0.5046, 0.6417], ["O", 0.4132, 0.6199, 0.3291], ["O", 0.9772, 0.5739, 0.6333], ["O", 0.3681, 0.4201, 0.5379], ["O", 0.3863, 0.9461, 0.6998], ["Ta", 0.8308, 0.3895, 0.8917], ["O", 0.118, 0.4747, 0.0961], ["Nb", 0.3534, 0.9771, 0.0778], ["O", 0.0049, 0.8836, 0.1109], ["O", 0.5583, 0.6147, 0.9514], ["O", 0.463, 0.8286, 0.4932], ["O", 0.3623, 0.1315, 0.6016], ["Ta", 0.4243, 0.6245, 0.8851], ["Nb", 0.2288, 0.4294, 0.8054], ["N", 0.3617, 0.5076, 0.7797], ["O", 0.5411, 0.3648, 0.6927], ["Ta", 0.2342, 0.2938, 0.2964], ["Nb", 0.6447, 0.4114, 0.4093], ["O", 0.1753, 0.5942, 0.4706], ["Ta", 0.7944, 0.7507, 0.4237], ["O", 0.3715, 0.7738, 0.8753], ["O", 0.7291, 0.2017, 0.724], ["Nb", 0.8281, 0.1198, 0.8116], ["O", 0.5279, 0.6227, 0.7387], ["O", 0.3401, 0.0222, 0.9087], ["Ta", 0.6345, 0.0451, 0.0653], ["O", 0.2104, 0.6839, 0.2389], ["O", 0.6672, 0.1144, 0.924], ["N", 0.1638, 0.4001, 0.6642], ["O", 0.4603, 0.2241, 0.8854], ["O", 0.1915, 0.0224, 0.734], ["Ta", 0.0625, 0.0447, 0.6503], ["Nb", 0.3931, 0.9739, 0.5252], ["O", 0.9727, 0.3984, 0.4994], ["O", 0.3867, 0.0503, 0.2059], ["Nb", 0.393, 0.1219, 0.7728], ["O", 0.1789, 0.1429, 0.3249], ["Nb", 0.8634, 0.9248, 0.2408], ["Nb", 0.5031, 0.6809, 0.436], ["O", 0.192, 0.9911, 0.1128], ["Nb", 0.2224, 0.5717, 0.1236], ["Nb", 0.8365, 0.4867, 0.5946], ["Nb", 0.0463, 0.9969, 0.0015], ["O", 0.3397, 0.234, 0.4145], ["O", 0.7546, 0.3756, 0.5138], ["N", 0.9601, 0.0411, 0.2678], ["O", 0.1979, 0.7608, 0.7445], ["Nb", 0.2667, 0.885, 0.8021], ["O", 0.1948, 0.3792, 0.4423], ["N", 0.1346, 0.6943, 0.0406], ["Ta", 0.0772, 0.4838, 0.5531], ["O", 0.7866, 0.5417, 0.9277], ["N", 0.7313, 0.5497, 0.6908], ["O", 0.1469, 0.1828, 0.5755], ["O", 0.2631, 0.9624, 0.4744], ["Nb", 0.6839, 0.6213, 0.8327], ["O", 0.8451, 0.2256, 0.9273], ["O", 0.0002, 0.9117, 0.7003], ["O", 0.8853, 0.3917, 0.7446], ["O", 0.063, 0.1596, 0.0135], ["O", 0.9585, 0.1423, 0.7208], ["O", 0.8292, 0.8009, 0.575], ["O", 0.5805, 0.144, 0.1769], ["O", 0.3842, 0.626, 0.547], ["O", 0.7901, 0.9736, 0.7499], ["O", 0.4796, 0.0593, 0.4107], ["O", 0.308, 0.2672, 0.7425], ["O", 0.6727, 0.3559, 0.8901], ["O", 0.2741, 0.4668, 0.2669]]}, "run_times": ["r²SCAN and HSE06 on the channel's crystal in our DFT code (8 atoms): 8 s on 16 vCPUs (Intel Xeon).", "melt, quench and vibrations of the glass with PET-MAD, 6 runs (101 atoms): 1,889 to 2,760 s each on 4 vCPUs (AMD EPYC).", "r²SCAN relaxation of the glass in our DFT code, 6 runs (101 atoms): 226 to 754 s each on 16 vCPUs (Intel Xeon).", "levels of the glass in our DFT code, once with HSE06 and twice with dielectric-dependent PBE0, 6 runs (101 atoms): 436 to 620 s each on 16 vCPUs (Intel Xeon).", "melt and quench of the insulator on the channel with PET-MAD, 10 runs (271 atoms): 538 to 1,910 s each on 16 vCPUs (AMD EPYC, Intel Xeon).", "r²SCAN relaxation of the stack in our DFT code, 10 runs (367 atoms): 286 to 766 s each on 16 vCPUs (Intel Xeon)."]}